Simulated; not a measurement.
{"formula": "SrCaCu4", "space_group": "Immm", "property": "orbital make-up of the electronic states", "method": {"name": "r²SCAN, with Löwdin's projections of the states", "program": "our DFT code", "known_error": "In our tests on 61 crystals, our DFT code and VASP agreed within 0.05 eV on a centre and 1 point on a share nine times in ten, but another choice of orbitals often changes a share by 10 to 60% of itself, and typically moves a centre by 0.1 eV, or by 0.3 for an early metal's d and 0.7 for a metal's p."}, "notes": ["Our DFT code projects the states on free atoms' orbitals, made orthogonal by Löwdin's method, and our own script averages over energy, so counts and shares are approximate.", "A shell's centre is the mean energy of the middle 80% of its filled states, over all its element's atoms, and its marks are the means around their 10% and 90% points. Its count includes its share of the bonds, so a formally empty shell has one too.", "Energies are from the Fermi level, and states are counted down to −12 eV. A shell may have gaps between its marks, so its centre is a mean and needn't be a level. Weight in a distant band can pull a mark far out, and the centre too.", "Densities of states are of both spins, and are converged to about 5%, except beside narrow peaks and in dips. Those at the Fermi level are averaged over about 0.1 eV, so beside a steep edge they take in its tail.", "The empty d shells of Sr and Ca are projected on for the shares, and not for the counts.", "The d shells of Sr and Ca are wide enough to take in part of the neighbours' states, so their weight at the Fermi level can be too high."], "caution": "Some of these results are doubtful; see the notes after them.", "values": {"filled_shells": {"Cu 3d": {"electrons_per_atom": 9.9, "centre_eV": -2.98, "lower_mark_eV": -3.7, "upper_mark_eV": -2.2}}, "states_at_the_fermi_level_per_eV_per_atom": 0.38, "mean_states_per_eV_per_atom_in_ranges_from_the_fermi_level": {"−1.5 to 0 eV": 0.35, "−0.3 to 0 eV": 0.34, "0 to 0.3 eV": 0.45, "0 to 1.5 eV": 0.57}, "shares_at_the_fermi_level_percent": {"Sr 4d": 21, "Ca 3d": 13, "Cu 3d": 11, "the rest": 55}, "states_at_the_fermi_level_per_eV_per_atom_of_its_element": {"Sr 4d": 0.46, "Ca 3d": 0.3, "Cu 3d": 0.062}}, "structure": {"cell": {"a": 4.184, "b": 7.267, "c": 8.161}, "sites": [["Sr", "2a", 0, 0, 0], ["Ca", "2c", 0.5, 0.5, 0], ["Cu", "8l", 0, 0.3335, 0.2442]], "relaxed_in": "r²SCAN", "starting_structure": "a calculated one from the Alexandria database"}, "ground_state": {"method": "r²SCAN", "program": "our DFT code", "energy_above_hull_meV_per_atom": 57, "magnetic_order": "none"}, "notes_on_the_results": {"notes": ["Within 1.5 eV of the Fermi level the density of states, per eV and atom and averaged over about 0.1 eV, is highest (0.70) at +1.00 eV. Within 1.5 eV of the Fermi level it is lowest (0.29) at −0.40 eV.", "The rest of the states lies in shells that aren't named, such as most elements' outer s, or in no orbital, as between the atoms. At the Fermi level it is so large that the named shells are a poor description. Most metals' empty p shells aren't projected on, so their neighbours' counts and shares take in part of that weight."]}, "run_times": {"this_property": ["Our DFT code, r²SCAN single point with density of states, 2 runs (6 atoms, 10×10×10 k-mesh, 18×18×18 k-mesh for the density of states): 35 s each on 16 vCPUs (AMD EPYC).", "Of these, the runs added for the analysis of the shells (methods run: r²SCAN) used 9.3 vCPU-minutes.", "Of these, the runs added for the analysis of the Fermi level (methods run: r²SCAN) used 9.3 vCPU-minutes.", "A calculation may also rest on runs that weren't added for it."]}}